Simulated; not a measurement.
{"formula": "Rb2IrBr4F2", "space_group": "I4/mmm", "property": "relaxed structure and formation energy", "method": {"name": "r²SCAN+rVV10", "program": "Our DFT code, and our DFT code for spin–orbit coupling, in r²SCAN's locally collinear form"}, "notes": ["A learned potential took the relaxation's first steps, and DFT finished it. No distortion of lower symmetry was looked for, except any that an order of spins or orbitals brings, so the crystal may be unstable against one.", "The values with spin–orbit coupling rest on a further run, with no atom moved and the spins started along c. All the others leave it out. In our tests on six compounds, our DFT code and VASP differed by 0.01 eV per atom on average in the coupling's effect on the formation energy.", "The hull is built from a list of measured and predicted phases of these elements, in the same method. Most of those were relaxed by a learned potential and then loosely by DFT, which in a few left the potential's cell as it was.", "In our tests the cohesive energies of 22 transition metals missed by 0.4 eV per atom on average, and a compound carries its elements' errors in proportion.", "The formation energy is relative to bcc Rb, fcc Ir, solid Br₂ and F₂ molecules.", "Our list of phases has no other structure of this formula, so none was compared.", "Without a U, the gap in r²SCAN+rVV10 of a compound with moments on an open d shell can be several times too narrow.", "The magnetic orders were compared without spin–orbit coupling, which is strong on Ir, and can change which is lowest.", "r²SCAN+rVV10 can choose the wrong magnetic order, or give one to a crystal that really has none."], "caution": "Some of these results are doubtful; see the notes after them.", "values": {"formation_energy_eV_per_atom": -1.513, "energy_above_hull_meV_per_atom": 56, "cohesive_energy_eV_per_atom": 3.4, "band_gap_eV": 0.29, "gap_is_direct": false, "least_direct_gap_eV": 0.42, "density_g_per_cm3": 4.81, "volume_Å3_per_atom": 27.67, "magnetic_order": "ferromagnetic", "kind_of_order_is_decided_in_this_method": false, "net_moment_μB_per_formula_unit": 1.0, "formation_energy_with_spin_orbit_eV_per_atom": -1.533, "band_gap_with_spin_orbit_eV": 0.35, "dimensions_of_bonding": 3, "is_polar": false, "nearest_neighbours_Å": {"Ir–F": 1.94, "Ir–Br": 2.48, "Rb–Br": 3.49}, "neighbours": {"Rb": "8 Br at 3.49 Å and 4 F at 3.65 Å [RbBr₈F₄ cuboctahedron]", "Ir": "2 F at 1.94 Å (180° apart) and 4 Br at 2.48 Å [IrF₂Br₄ octahedron]", "Br": "1 Ir at 2.48 Å and 4 Rb at 3.49 Å", "F": "1 Ir at 1.94 Å and 4 Rb at 3.65 Å"}, "lowest_mixture_of_other_formulas": [{"formula": "Rb2IrBr6", "space_group": "Fm-3m", "share_of_atoms": 0.667, "formation_energy_eV_per_atom": -1.122, "structure_is_from": "Alexandria"}, {"formula": "Rb2IrF6", "space_group": "P-3m1", "share_of_atoms": 0.333, "formation_energy_eV_per_atom": -2.465, "structure_is_from": "the Materials Project"}], "energy_above_that_mixture_meV_per_atom": 56}, "structure": {"cell": {"a": 7.246, "c": 9.486}, "sites": [["Rb", "4d", 0, 0.5, 0.25], ["Ir", "2a", 0, 0, 0], ["Br", "8h", 0.242, 0.242, 0], ["F", "4e", 0, 0, 0.2043]], "relaxed_in": "r²SCAN+rVV10", "before_relaxation": {"source": "a calculated one, made by putting other elements into a structure from the Materials Project or the Crystallography Open Database and relaxing it with the learned potential PET-OMat", "space_group": "I4/mmm", "cell": {"a": 7.468, "c": 10.057}, "sites": [["Rb", "4d", 0, 0.5, 0.25], ["Ir", "2a", 0, 0, 0], ["Br", "8h", 0.2364, 0.2364, 0], ["F", "4e", 0, 0, 0.1952]]}}, "notes_on_the_results": {"notes": ["The magnetic order is undecided, since the lowest states are too close to rank with confidence.", "The gap depends on the order: in r²SCAN+rVV10 and on the same k-points, another state, with opposed spins and no net moment, has a gap that is 0.12 eV wider.", "A distortion to a lower symmetry strains the crystal by up to 0.2%, which is averaged out in the structure that is given.", "The band gap is indirect, from the zone-boundary point k = (0, 0, 1) to Γ. Both edges of the gap belong to the minority spin. The least direct gap within one spin lies at a point near k = (0.49, 0.02, 0). Here k is in the reciprocal axes of the conventional cell.", "The two runs' gaps are 0.37 eV with the coupling and 0.31 eV without it, and the gap that is given adds that change to the ground state's own. Our DFT code warned that the run with the coupling may be on a saddle point, so there may be a lower state.", "With spin–orbit coupling, Ir's spin density can point many ways within each atom, and r²SCAN has no unique form for that. The run with it takes the locally collinear form, which follows the spin's direction at each point. The gap and Ir's spin can depend strongly on that choice, and on the code. The projected form, which is our DFT code's default and takes only the spin along one axis, tends to give narrower gaps, and the multicollinear form wider ones. None is known to be the most accurate. We haven't tested this form's energies or densities of states against another code."], "on_the_method": {"known_error": "On compounds with a large volume per atom in our tests, it missed measured formation enthalpies by 0.06 eV per atom and volumes by 1.7% on average. Its competing phases and elements may have used any of our builds. Put on one zero, their energies agreed within 0.13 meV per atom in nine of ten, but about one magnetic run in fifty ended in another state."}}, "run_times": {"relaxation_and_ground_state": ["The learned potential PET-MAD, first guess at the structure, which DFT may not use (9 atoms): 11 s on 4 vCPUs (Intel Xeon).", "Our DFT code, r²SCAN+rVV10 single point, 4 runs (9 atoms, spin-polarised): from 19 s (75 k-points, light settings) to 39 s (75 k-points) on 4 vCPUs (Intel Xeon), summing to 1.7 min.", "Our DFT code, r²SCAN+rVV10 single point, 3 runs (spin-polarised): from 10 s (9 atoms, 256 k-points, light settings) to 22 s (9 atoms, 7×7×7 k-mesh) on 16 vCPUs (Intel Xeon), summing to 50 s.", "Our DFT code, r²SCAN+rVV10 relaxation (9 atoms, 144 k-points, spin-polarised, 6 steps): 37 s on 16 vCPUs (AMD EPYC).", "Our DFT code, r²SCAN+rVV10 single point, 3 runs (9 atoms, light settings): from 8 s (5×5×5 k-mesh) to 13 s (75 k-points, spin-polarised) on 4 vCPUs (Intel Xeon), summing to 32 s.", "Our DFT code, r²SCAN+rVV10 single point, 8 runs (spin-polarised): from 12 s (9 atoms, 180 k-points) to 2.4 min (36 atoms, 64 k-points) on 16 vCPUs, summing to 5.5 min.", "Our DFT code, r²SCAN+rVV10 relaxation, 5 runs (spin-polarised): from 12 s (9 atoms, 192 k-points, 2 steps) to 3.5 min (36 atoms, 64 k-points, 4 steps) on 16 vCPUs (Intel Xeon), summing to 5.7 min.", "Our DFT code, r²SCAN+rVV10 single point with band energies, 2 runs (9 atoms, 180 k-points, spin-polarised): 13 s (bands at 44 k-points) and 42 s (bands at 261 k-points) on 16 vCPUs.", "Our DFT code, r²SCAN+rVV10 single point with band energies (9 atoms, 48 k-points, bands at 18 k-points, spin-polarised): 54 s on 4 vCPUs (Intel Xeon).", "Our DFT code, r²SCAN+rVV10+SOC single point with band energies (9 atoms, 48 k-points, bands at 18 k-points, with a search for the band edges over many further k-points): 4.7 min on 4 vCPUs (Intel Xeon).", "Together these used 4.2 vCPU-hours."]}}